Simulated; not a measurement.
{"material": "amorphous SiO₂/largely crystalline HfO₂ with an oxide layer of Ga, at 3.6×10¹⁴ cations/cm²", "family": "thinner and thicker dipole layers between amorphous silica and largely crystalline hafnia", "design": {"dopant": "Ga", "codopant": null, "share": 50, "cations": 4}, "added_cations_1e14_per_cm2": {"Ga": 3.63}, "method": "Learned potentials made this structure. NEP89 quenched the two films, and PET-MAD relaxed them, and then, with every mass set to 25 u, melted the middle of the stack at 5000 K, held it at 3200 K for 4.5 ps, cooled it to 1400 K in 9 ps and then to 100 K, and relaxed it. r²SCAN at 500 eV (PAW, Γ point, dipole correction) then relaxed it for up to 12 steps, towards 0.12 eV/Å. Atoms tagged 0 stayed where the potentials put them, and those tagged 2 moved as one body. The undoped stacks' and crystalline oxides' values were calculated beforehand in the DFT code, with the same PAW files. A threshold shift is the vacuum step of a blank, which is the same stack with a layer of HfO₂, less this stack's. The blank's layer has as many cations as this one. What HSE06 adds to the blank is taken from a blank with eight. No cell was tested for whether bonds still join the silica to the hafnia.", "check_against_measurements": "At this dose the method failed its check. With La, Al and Y, mean shifts from the blank were 0.165 V off, where predicting no shift gives 0.166, though the three came out in the measured order. From the stack with no layer, which wasn't the check's zero, they were 0.05 V off. The measured values were interpolated or scaled from other doses, and the other elements and quantities are unchecked at this one. No measured shift was compared for Ga.", "limits": "There is no silicon channel, gate metal or fixed charge, and the layer was put at the interface by hand. The potentials have no explicit long-range electrostatics. PET-MAD's energies favour large dipoles more than r²SCAN's do, so it probably exaggerates differences between layers. The slab's free faces can set its gap. The melt's height is fixed by an assumed volume for each oxide, which the added thickness mostly repeats.", "note": "This is one small glass. Its step scatters from glass to glass by 0.6 to 1.2 V, depending on the layer, so only the mean of many is a prediction. A state's shares are as the DFT code divides it among the atoms, and another division would give other shares.", "zero_of_the_shifts": "The blank only adds HfO₂ to HfO₂, which should shift nothing, yet its vacuum step lies 0.21 ± 0.05 V from that of the stack with no layer, for an unknown cause. So the zero of these shifts is unsure by about that much, and those from the blank were mostly more negative than the measured ones.", "threshold_shift_of_all_cells_V": {"mean": 0.1, "standard_error": 0.074, "cells": 126, "mean_from_the_stack_with_no_layer": 0.311}, "r2SCAN": {"vacuum_step_hafnia_less_silica_eV": -1.947, "slab_gap_eV": 2.945, "highest_filled_state_shares": {"O": 0.96, "Si": 0.03, "Hf": 0.01, "Ga": 0.01}, "lowest_empty_state_shares": {"O": 0.37, "Si": 0.0, "Hf": 0.62, "Ga": 0.0}, "threshold_shift_V": 0.437, "largest_force_left_eV_per_angstrom": 0.116, "dopants": {"Ga": {"effective_coordination_number": 4.11, "oxygen_bond_angstrom": 1.882, "share_of_its_oxygens_on_Si": 0.43, "share_of_its_oxygens_on_Hf": 0.71}}, "Si_O_Si_bridges": 43, "oxygens_on_one_Si": 10, "O_O_bonds": 0}, "structure_from_the_learned_potentials": {"cell_angstrom": [10.5, 10.5, 28.0], "elements": "O O O O O O Si O Si Si Si O O O O O Si Si Si O O O O O O Si Si Si O O O Si O O O O Si O O O O Si O O O O Si Si O O Si Si O O Si O O O O O Si Si Si Si O O O Si O O O Si O O Hf O O Hf O Hf O O O Hf O Hf O O O O Hf O Hf Hf Hf Hf O O O O O O Hf O O O Hf O Hf O O O O Hf O O Hf Hf O O O Hf O O Hf O Hf O O O Hf Hf O O O Hf Hf O O O O Hf O O O O O Ga O Ga O O Ga Ga", "tags": "1011100110110100010100100110001000010111100100001000111100111110010101012111221222212211122121112112112221111211222212122112211221112212211122211111111111", "positions_angstrom": [[7.92, 2.714, 9.899], [5.072, 6.774, 6.707], [5.954, 5.634, 9.808], [7.925, 4.439, 11.89], [0.434, 8.513, 12.191], [7.881, 7.636, 6.369], [1.552, 8.604, 6.712], [5.476, 8.104, 10.81], [4.403, 5.159, 9.896], [4.148, 9.952, 6.544], [7.937, 0.313, 11.977], [2.802, 8.423, 11.272], [2.979, 3.093, 6.614], [6.912, 3.848, 14.753], [3.766, 5.393, 8.436], [9.77, 1.144, 8.801], [4.413, 2.364, 6.845], [4.163, 7.606, 11.58], [8.202, 1.289, 9.205], [4.133, 3.714, 10.553], [1.189, 4.68, 8.196], [5.832, 3.13, 6.537], [1.74, 0.399, 12.365], [2.469, 7.542, 7.576], [9.342, 5.638, 5.648], [1.51, 7.438, 11.42], [3.361, 0.603, 12.109], [9.357, 4.074, 6.095], [6.7, 7.83, 8.561], [0.802, 9.751, 7.575], [3.739, 6.156, 10.992], [0.252, 5.694, 9.057], [4.373, 0.968, 5.997], [9.897, 6.681, 8.056], [2.63, 5.498, 6.113], [7.814, 7.001, 10.973], [3.447, 0.871, 8.998], [9.967, 2.73, 11.621], [0.589, 9.926, 10.184], [7.601, 1.871, 12.326], [1.121, 6.846, 9.992], [7.42, 2.819, 6.817], [1.883, 1.278, 8.815], [4.898, 4.354, 12.95], [0.444, 3.66, 6.007], [4.423, 2.023, 8.434], [1.805, 4.212, 6.739], [0.62, 0.262, 8.815], [7.178, 9.861, 13.054], [3.784, 10.035, 8.137], [9.432, 7.019, 6.516], [6.34, 7.835, 6.983], [4.264, 10.069, 12.875], [10.13, 4.94, 10.323], [6.526, 7.148, 10.002], [1.646, 6.523, 12.801], [8.34, 2.939, 5.409], [7.462, 1.465, 7.75], [4.413, 7.466, 13.182], [3.711, 0.55, 10.534], [5.956, 4.929, 14.033], [8.01, 6.007, 12.249], [3.734, 3.56, 12.151], [3.541, 6.37, 7.162], [8.438, 3.956, 7.493], [7.751, 0.153, 10.322], [2.795, 9.296, 5.839], [8.398, 2.983, 11.408], [5.598, 9.187, 6.419], [9.53, 0.102, 12.272], [0.24, 7.899, 5.972], [0.461, 10.128, 11.771], [7.738, 3.093, 20.573], [9.381, 8.689, 14.817], [2.102, 6.384, 18.49], [6.631, 4.505, 17.83], [7.738, 10.094, 20.573], [3.9, 1.339, 21.07], [1.186, 1.706, 17.872], [1.234, 6.588, 22.165], [7.782, 1.341, 22.53], [10.266, 6.59, 20.771], [10.265, 3.09, 20.773], [4.826, 4.944, 17.118], [2.529, 4.839, 22.541], [1.235, 3.088, 22.166], [1.255, 4.676, 18.279], [3.732, 8.609, 15.305], [8.621, 9.968, 16.892], [7.782, 4.841, 22.528], [6.489, 3.088, 22.16], [3.338, 8.63, 18.491], [9.152, 4.839, 21.058], [2.517, 3.117, 18.383], [2.974, 6.896, 14.738], [7.463, 10.302, 18.538], [0.088, 1.339, 22.586], [9.048, 2.977, 16.757], [9.987, 3.875, 14.061], [5.342, 1.338, 22.591], [6.836, 6.16, 13.362], [3.832, 2.04, 12.636], [1.235, 10.088, 22.166], [0.088, 4.84, 22.587], [2.488, 6.592, 20.584], [5.85, 6.829, 17.672], [7.899, 3.102, 18.409], [8.894, 4.856, 19.026], [0.273, 4.394, 12.33], [10.264, 10.088, 20.774], [0.747, 7.738, 18.308], [3.462, 1.231, 18.936], [5.013, 10.089, 20.778], [6.488, 6.588, 22.159], [2.529, 1.342, 22.542], [5.341, 8.338, 22.591], [4.829, 8.363, 17.048], [9.152, 1.339, 21.058], [0.769, 9.979, 16.996], [2.487, 3.093, 20.582], [7.739, 6.592, 20.573], [7.77, 6.402, 18.362], [1.058, 7.307, 15.271], [2.53, 8.341, 22.54], [3.901, 8.338, 21.068], [8.796, 6.659, 16.76], [9.945, 8.257, 16.887], [5.342, 4.838, 22.591], [7.781, 8.34, 22.527], [3.697, 3.372, 16.843], [2.14, 10.297, 18.516], [9.945, 1.11, 16.932], [0.087, 8.337, 22.588], [5.013, 3.088, 20.778], [3.265, 6.467, 16.783], [6.489, 10.087, 22.16], [9.152, 8.338, 21.057], [9.502, 6.257, 12.843], [6.658, 1.581, 18.285], [6.29, 9.186, 15.43], [5.013, 6.588, 20.776], [3.9, 4.838, 21.069], [2.487, 10.095, 20.584], [3.8, 4.928, 18.954], [2.202, 3.982, 12.396], [8.849, 1.148, 15.038], [8.633, 8.308, 18.857], [10.405, 7.538, 13.825], [4.906, 5.615, 15.128], [8.598, 3.066, 14.881], [5.763, 9.539, 18.196], [9.155, 1.26, 18.855], [5.234, 9.087, 13.955], [7.994, 9.939, 14.843]]}, "structure_after_r2SCAN": {"cell_angstrom": [10.5, 10.5, 28.0], "elements": "O O O O O O Si O Si Si Si O O O O O Si Si Si O O O O O O Si Si Si O O O Si O O O O Si O O O O Si O O O O Si Si O O Si Si O O Si O O O O O Si Si Si Si O O O Si O O O Si O O Hf O O Hf O Hf O O O Hf O Hf O O O O Hf O Hf Hf Hf Hf O O O O O O Hf O O O Hf O Hf O O O O Hf O O Hf Hf O O O Hf O O Hf O Hf O O O Hf Hf O O O Hf Hf O O O O Hf O O O O O Ga O Ga O O Ga Ga", "tags": "1011100110110100010100100110001000010111100100001000111100111110010101012111221222212211122121112112112221111211222212122112211221112212211122211111111111", "positions_angstrom": [[7.9, 2.715, 9.886], [5.072, 6.774, 6.707], [5.954, 5.626, 9.817], [7.932, 4.442, 11.864], [0.427, 8.511, 12.174], [7.881, 7.636, 6.369], [1.552, 8.604, 6.712], [5.477, 8.11, 10.79], [4.4, 5.156, 9.89], [4.148, 9.952, 6.544], [7.917, 0.315, 11.957], [2.791, 8.432, 11.225], [2.979, 3.093, 6.614], [6.869, 3.894, 14.705], [3.766, 5.393, 8.436], [9.77, 1.144, 8.801], [4.413, 2.364, 6.845], [4.151, 7.618, 11.537], [8.202, 1.289, 9.205], [4.097, 3.709, 10.522], [1.189, 4.68, 8.196], [5.832, 3.13, 6.537], [1.713, 0.398, 12.361], [2.469, 7.542, 7.576], [9.342, 5.638, 5.648], [1.506, 7.445, 11.4], [3.33, 0.621, 12.101], [9.357, 4.074, 6.095], [6.7, 7.83, 8.561], [0.802, 9.751, 7.575], [3.731, 6.165, 10.966], [0.252, 5.694, 9.057], [4.373, 0.968, 5.997], [9.897, 6.681, 8.056], [2.63, 5.498, 6.113], [7.83, 7.006, 10.937], [3.447, 0.871, 8.998], [9.96, 2.719, 11.576], [0.583, 9.917, 10.175], [7.592, 1.876, 12.313], [1.111, 6.847, 9.979], [7.42, 2.819, 6.817], [1.883, 1.278, 8.815], [4.893, 4.363, 12.871], [0.444, 3.66, 6.007], [4.423, 2.023, 8.434], [1.805, 4.212, 6.739], [0.62, 0.262, 8.815], [7.137, 9.86, 13.014], [3.784, 10.035, 8.137], [9.432, 7.019, 6.516], [6.34, 7.835, 6.983], [4.243, 10.092, 12.853], [10.119, 4.945, 10.315], [6.523, 7.142, 9.993], [1.659, 6.54, 12.781], [8.34, 2.939, 5.409], [7.462, 1.465, 7.75], [4.393, 7.488, 13.138], [3.698, 0.562, 10.535], [5.922, 4.961, 13.959], [8.006, 6.012, 12.213], [3.704, 3.568, 12.117], [3.541, 6.37, 7.162], [8.438, 3.956, 7.493], [7.736, 0.153, 10.309], [2.795, 9.296, 5.839], [8.389, 2.98, 11.388], [5.598, 9.187, 6.419], [9.505, 0.091, 12.254], [0.24, 7.899, 5.972], [0.439, 10.125, 11.756], [7.643, 3.12, 20.44], [9.343, 8.711, 14.746], [2.047, 6.422, 18.37], [6.574, 4.523, 17.709], [7.642, 10.122, 20.441], [3.804, 1.367, 20.938], [1.127, 1.732, 17.739], [1.139, 6.616, 22.033], [7.687, 1.369, 22.398], [10.171, 6.618, 20.639], [10.17, 3.118, 20.641], [4.771, 4.958, 17.009], [2.434, 4.866, 22.409], [1.139, 3.116, 22.033], [1.204, 4.721, 18.124], [3.67, 8.644, 15.237], [8.56, 9.993, 16.779], [7.686, 4.868, 22.396], [6.394, 3.115, 22.027], [3.295, 8.63, 18.429], [9.056, 4.867, 20.925], [2.444, 3.146, 18.24], [2.931, 6.923, 14.665], [7.394, 10.338, 18.405], [-0.007, 1.366, 22.453], [9.024, 3.012, 16.655], [9.956, 3.856, 14.001], [5.247, 1.365, 22.459], [6.808, 6.185, 13.293], [3.78, 2.06, 12.639], [1.14, 10.115, 22.033], [-0.008, 4.868, 22.455], [2.393, 6.62, 20.452], [5.798, 6.841, 17.572], [7.849, 3.129, 18.273], [8.828, 4.88, 18.901], [0.251, 4.393, 12.288], [10.169, 10.116, 20.642], [0.722, 7.819, 18.237], [3.381, 1.251, 18.81], [4.917, 10.116, 20.646], [6.393, 6.615, 22.026], [2.434, 1.37, 22.41], [5.246, 8.365, 22.458], [4.792, 8.378, 16.961], [9.057, 1.367, 20.926], [0.709, 10.007, 16.87], [2.392, 3.121, 20.45], [7.644, 6.62, 20.44], [7.711, 6.42, 18.234], [1.014, 7.319, 15.231], [2.434, 8.369, 22.407], [3.806, 8.366, 20.936], [8.76, 6.678, 16.65], [9.89, 8.287, 16.818], [5.246, 4.866, 22.458], [7.686, 8.368, 22.395], [3.634, 3.399, 16.71], [2.081, 10.3, 18.387], [9.894, 1.139, 16.812], [-0.008, 8.365, 22.455], [4.917, 3.116, 20.646], [3.232, 6.498, 16.686], [6.394, 10.115, 22.028], [9.057, 8.366, 20.925], [9.494, 6.253, 12.817], [6.608, 1.609, 18.117], [6.251, 9.168, 15.384], [4.918, 6.615, 20.644], [3.804, 4.866, 20.937], [2.392, 10.122, 20.451], [3.736, 4.952, 18.831], [2.183, 4.014, 12.363], [8.764, 1.173, 14.95], [8.586, 8.332, 18.733], [10.369, 7.547, 13.791], [4.856, 5.644, 15.034], [8.537, 3.081, 14.797], [5.698, 9.556, 18.12], [9.095, 1.283, 18.734], [5.203, 9.092, 13.909], [7.947, 9.944, 14.79]]}, "run_times": ["melt and quench of 2 cells with the learned potential PET-MAD, 64 runs (154 atoms): 1,950 to 4,652 s each on 4 vCPUs (AMD EPYC, Intel Xeon).", "r²SCAN relaxation, 128 runs (154 atoms): 86 to 663 s each on 16 vCPUs (AMD EPYC, Intel Xeon).", "HSE06 single point, 4 runs (154 atoms): 330 to 685 s each on 16 vCPUs (AMD EPYC, Intel Xeon)."]}